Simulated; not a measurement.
{"formula": "ZnSiAs0.75P1.25", "space_group": "I-42d", "property": "random alloy", "of": {"alloy": "ZnSi(As1-xPx)2", "x": 0.625}, "method": {"name": "r²SCAN on a special quasirandom cell of 128 atoms, at 0 K and without the entropy of mixing; the gap is HSE06's without spin–orbit coupling, self-consistent on one k-point, plus what a dense mesh adds in the end members, and with degenerate band edges averaged", "program": "The DFT code, and icet 4.0 for the arrangement", "known_error": "In our tests on 14 alloys of tetrahedral semiconductors, the gap (with spin–orbit coupling, where that was calculated) was on average 0.2 eV narrower than the measured one (mostly at low temperature); outside the nitrides the bowing was on average 0.1 eV off, and usually too small; and six alloys' interaction parameters lay on average 0.03 eV from those fitted to phase diagrams, usually above."}, "notes": ["A point with no name holds a band edge of an end member, and in the alloy may lie on a valley's slope.", "The distances are means over each shared site's 4 nearest atoms.", "Coordinates of k are in the reciprocal axes of the conventional cell."], "values": {"band_gap_eV": 1.82, "band_gap_with_spin_orbit_eV": 1.79, "gap_type": "direct", "valence_top_at": "Γ", "conduction_bottom_at": "Γ", "gaps_to_the_conduction_edge_at_other_points_eV": {"near k = (0.07, 0, 1)": 2.02}, "bowing_at_this_x_eV": 0.36, "end_members_gaps_in_this_structure_eV": {"ZnSiAs2": 1.77, "ZnSiP2": 1.98}, "mixing_energy_meV_per_atom": 6.8, "interaction_parameter_eV_per_shared_site": 0.058, "formation_energy_eV_per_atom": -0.35, "density_g_per_cm3": 3.94, "volume_Å3_per_atom": 19.83, "volume_above_vegards_law_percent": -0.1, "mean_nearest_neighbour_distances_Å": {"Zn–As": 2.43, "Zn–P": 2.37, "Si–As": 2.35, "Si–P": 2.27}}, "structure": {"cell": {"a": 5.461, "c": 10.636}, "sites": [["Zn", "4a", 0, 0, 0], ["Si", "4b", 0, 0, 0.5], [{"As": 0.375, "P": 0.625}, "8d", 0.2653, 0.25, 0.125]], "relaxed_in": "r²SCAN", "starting_structure": "one between the relaxed ZnSiAs2 and ZnSiP2, both begun in the structure of ZnSiAs2, which is a calculated one from the Materials Project"}, "ground_state": {"method": "r²SCAN", "program": "dft", "energy_above_hull_meV_per_atom": 7}, "notes_on_the_results": {"notes": ["The gap with spin–orbit coupling is HSE06's, less the 0.03 eV that the coupling takes from r²SCAN's gap in this cell.", "The structure is the supercell's average, in ZnSiAs2's symmetry, and the atoms lie up to 0.12 Å from its sites. A learned potential took the relaxation's first steps, and DFT finished it.", "The formation energy is relative to hcp Zn, diamond Si, black P (measured enthalpies usually start from red P or else from white P, which lies higher) and black As (not its usual form)."]}, "run_times": {"this_property": ["r²SCAN single point, 2 runs (8 atoms): 17 s (75 k-points, spin-polarised) and 21 s (245 k-points) on 4 vCPUs (Intel Xeon).", "r²SCAN relaxation (8 atoms, 75 k-points, 5 steps): 6 s on 4 vCPUs (AMD EPYC 9R45).", "r²SCAN single point with band energies, 2 runs (8 atoms, 75 k-points): 6 s (bands at 38 k-points) and 6 s (bands at 21 k-points) on 4 vCPUs.", "The learned potential PET-MAD, first guess at the structure, which DFT may not use (8 atoms): 13 s on 4 vCPUs (AMD EPYC).", "r²SCAN single point, 4 runs (8 atoms): from 7 s (245 k-points) to 14 s (128 k-points) on 4 vCPUs (AMD EPYC), summing to 38 s.", "r²SCAN relaxation (8 atoms, 75 k-points, 4 steps): 7 s on 4 vCPUs (AMD EPYC).", "r²SCAN relaxation (128 atoms, 2×2×2 k-mesh, 4 steps): 2.0 min on 16 vCPUs (AMD EPYC).", "r²SCAN single point with band energies, 4 runs (8 atoms): from 5 s (75 k-points, bands at 11 k-points) to 9 s (75 k-points, bands at 61 k-points) on 4 vCPUs (AMD EPYC), summing to 25 s.", "r²SCAN single point with band energies (128 atoms, 1 k-point, bands at 9 k-points): 1.7 min on 16 vCPUs (AMD EPYC).", "The learned potential PET-MAD, relaxations of the shaken end members, with the choice of their supercell (128 atoms): 89 s on 4 vCPUs (AMD EPYC).", "HSE06 single point with band energies, 4 runs (8 atoms, bands at 4 k-points): from 12 s (75 k-points) to 27 s (5×5×5 k-mesh) on 16 vCPUs (AMD EPYC), summing to 71 s.", "icet and the learned potential PET-MAD, search for a special quasirandom structure, and its relaxation to start DFT from (128 atoms): 49 s on 4 vCPUs (AMD EPYC).", "r²SCAN+SOC single point with band energies, 2 runs (8 atoms, 16 k-points, bands at 4 k-points): 10 to 15 s each on 4 vCPUs (AMD EPYC).", "r²SCAN+SOC single point with band energies (128 atoms, 1 k-point, bands at 1 k-point): 91 s on 16 vCPUs (AMD EPYC).", "HSE06 single point with unfolded bands (128 atoms, 1 k-point, bands at 3 k-points): 27 min on 32 vCPUs (AMD EPYC).", "Together these used 17 vCPU-hours.", "Its runs, timed or not, include those on its pure end members."]}}